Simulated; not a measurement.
{"material": "amorphous SiO₂/largely crystalline HfO₂ with an oxide layer of 50% B and 50% Ca", "family": "dipole layers between amorphous silica and largely crystalline hafnia", "design": {"dopant": "Ca", "codopant": "B", "share": 50}, "added_cations_1e14_per_cm2": {"B": 3.63, "Ca": 3.63}, "method": "Learned potentials made this structure. NEP89 quenched the two films, and PET-MAD relaxed them, and then, with every mass set to 25 u, melted the middle of the stack at 5000 K, held it at 3200 K for 4.5 ps, cooled it to 1400 K in 9 ps and then to 100 K, and relaxed it. r²SCAN at 500 eV (PAW, Γ point, dipole correction) then relaxed it for up to 12 steps, towards 0.12 eV/Å. Atoms tagged 0 stayed where the potentials put them, and those tagged 2 moved as one body. The undoped stacks' and crystalline oxides' values were calculated beforehand in the DFT code, with the same PAW files. A threshold shift is the vacuum step of a blank, which is the same stack with a layer of HfO₂, less this stack's.", "check_against_measurements": "This method missed its check: for six elements, differences between mean shifts were 0.32 V off, where 0.25 was allowed and predicting no change gives 0.44. That supports a large change's direction, and not its size. The other quantities are unchecked. No measured shift was compared for B. No measured shift was compared for Ca.", "limits": "There is no silicon channel, gate metal or fixed charge, and the layer was put at the interface by hand. The potentials have no explicit long-range electrostatics. PET-MAD's energies favour large dipoles more than r²SCAN's do, so it probably exaggerates differences between layers. The slab's free faces can set its gap. The melt's height is fixed by an assumed volume for each oxide, which the added thickness mostly repeats.", "note": "This is one small glass. Its step scatters from glass to glass by 0.6 to 1.2 V, depending on the layer, so only the mean of many is a prediction. A state's shares are as the DFT code divides it among the atoms, and another division would give other shares.", "zero_of_the_shifts": "The blank only adds HfO₂ to HfO₂, which should shift nothing, yet its vacuum step lies 0.26 ± 0.05 V from that of the stack with no layer, for an unknown cause. So the zero of these shifts is unsure by about that much, and those from the blank were mostly more negative than the measured ones.", "threshold_shift_of_all_cells_V": {"mean": -0.657, "standard_error": 0.076, "cells": 128, "mean_from_the_stack_with_no_layer": -0.392}, "r2SCAN": {"vacuum_step_hafnia_less_silica_eV": -0.655, "slab_gap_eV": 4.536, "highest_filled_state_shares": {"O": 0.94, "Si": 0.05, "Hf": 0.0, "Ca": 0.01, "B": 0.01}, "lowest_empty_state_shares": {"O": 0.4, "Si": 0.0, "Hf": 0.6, "Ca": 0.0, "B": 0.0}, "threshold_shift_V": -1.167, "largest_force_left_eV_per_angstrom": 0.471, "dopants": {"B": {"effective_coordination_number": 2.95, "oxygen_bond_angstrom": 1.368, "share_of_its_oxygens_on_Si": 0.1, "share_of_its_oxygens_on_Hf": 0.6}, "Ca": {"effective_coordination_number": 4.4, "oxygen_bond_angstrom": 2.339, "share_of_its_oxygens_on_Si": 0.25, "share_of_its_oxygens_on_Hf": 0.62}}, "Si_O_Si_bridges": 46, "oxygens_on_one_Si": 4, "O_O_bonds": 0}, "structure_from_the_learned_potentials": {"cell_angstrom": [10.5, 10.5, 29.0], "elements": "O O Si O O O O O O Si Si Si Si O O Si O Si O O O Si Si O O Si O O Si O O O O Si O Si Si O O Si O O O O O O O O Si O O O Si O O O O Si Si Si Si O Si Si O O O O O Si O O Hf O O Hf O Hf Hf O O O Hf Hf O O Hf O Hf O Hf O O O Hf O Hf O O O O O Hf O O O O O O O O O O O O O O O O Hf O O Hf Hf O O O Hf O O Hf Hf O O O Hf O O Hf Hf O Hf Hf Hf O O O O O Ca Ca Ca B O B B O O Ca B O O", "tags": "110010010100100011101110111010101001111001101001011001010110000100111010212121212121211122222212111112212222111211112111111211222211222212212122111111111111111111", "positions_angstrom": [[1.521, 4.632, 12.387], [4.357, 8.501, 10.093], [0.344, 5.976, 6.409], [9.718, 9.804, 5.598], [4.056, 5.578, 12.255], [4.152, 6.838, 8.096], [7.251, 0.693, 5.482], [9.343, 5.044, 11.71], [0.529, 8.757, 7.717], [5.585, 5.312, 12.836], [0.458, 9.596, 9.089], [3.5, 6.407, 6.669], [2.69, 5.281, 11.419], [6.832, 5.11, 6.959], [0.654, 3.058, 8.141], [5.507, 4.121, 6.828], [6.795, 10.375, 9.995], [9.232, 8.809, 11.365], [7.972, 5.523, 9.402], [6.113, 8.684, 8.102], [3.024, 2.178, 8.754], [4.076, 3.239, 9.428], [8.126, 5.866, 10.986], [4.323, 5.068, 6.212], [0.192, 8.533, 12.089], [1.622, 8.143, 11.385], [3.484, 0.288, 11.223], [5.189, 3.599, 8.336], [1.433, 1.985, 9.099], [5.562, 2.706, 5.956], [6.682, 5.709, 11.699], [8.28, 10.356, 7.685], [5.546, 9.334, 12.175], [6.818, 10.139, 8.369], [4.544, 0.043, 5.566], [2.457, 1.362, 11.932], [5.2, 2.473, 12.126], [5.79, 5.971, 14.281], [9.581, 9.399, 9.906], [5.759, 1.071, 6.119], [3.595, 9.379, 7.716], [1.894, 6.623, 10.932], [5.106, 2.687, 10.541], [9.48, 6.137, 7.339], [3.594, 2.423, 12.524], [8.721, 3.647, 7.69], [3.735, 7.748, 5.707], [1.642, 9.055, 10.046], [0.486, 8.895, 6.082], [1.483, 1.985, 10.751], [8.467, 7.434, 11.154], [1.92, 6.02, 6.887], [4.563, 8.34, 8.52], [10.257, 3.774, 13.997], [1.916, 9.595, 5.638], [3.131, 4.407, 10.11], [0.292, 7.362, 5.513], [4.087, 9.31, 11.451], [6.737, 10.349, 11.624], [8.717, 0.44, 6.214], [3.476, 9.358, 6.088], [0.119, 4.393, 5.931], [10.071, 3.192, 6.925], [10.419, 4.935, 12.957], [9.642, 1.796, 6.212], [0.574, 0.648, 8.713], [4.827, 0.29, 17.952], [1.638, 0.983, 13.24], [6.278, 1.256, 12.293], [8.234, 5.179, 7.826], [8.209, 9.84, 12.124], [5.866, 0.78, 7.715], [6.603, 5.824, 21.991], [6.535, 3.038, 19.668], [4.854, 6.938, 21.7], [6.568, 6.771, 18.098], [6.602, 4.451, 23.463], [4.823, 4.157, 19.381], [1.356, 3.16, 23.091], [6.595, 0.283, 19.873], [3.105, 4.451, 23.462], [4.754, 0.872, 15.009], [8.354, 8.411, 23.087], [3.055, 1.536, 18.22], [1.357, 9.666, 21.504], [4.927, 8.027, 17.733], [8.213, 4.267, 19.296], [4.861, 2.761, 17.829], [3.103, 5.824, 21.989], [3.103, 9.701, 23.463], [10.104, 0.578, 21.987], [10.104, 4.454, 23.464], [3.104, 2.01, 23.518], [6.604, 7.26, 23.516], [1.334, 9.278, 19.338], [1.355, 4.415, 21.507], [8.395, 9.5, 15.909], [3.1, 0.272, 19.857], [2.914, 8.556, 12.309], [8.56, 2.508, 18.285], [1.852, 5.325, 17.675], [8.352, 4.416, 21.508], [8.354, 3.16, 23.091], [10.058, 0.349, 19.784], [10.104, 2.012, 23.515], [3.103, 7.26, 23.514], [4.854, 1.689, 21.701], [10.104, 7.263, 23.515], [9.904, 0.434, 16.047], [7.656, 5.124, 17.584], [6.741, 8.241, 19.511], [8.352, 9.665, 21.503], [6.705, 1.736, 16.118], [7.447, 7.896, 16.654], [6.693, 10.078, 15.044], [3.07, 8.236, 19.483], [8.353, 6.94, 21.7], [4.927, 5.485, 17.76], [6.598, 5.596, 19.877], [6.551, 1.564, 18.244], [3.26, 7.077, 15.834], [1.002, 2.646, 18.191], [10.092, 1.239, 17.898], [6.604, 0.575, 21.991], [10.441, 6.391, 13.717], [2.739, 1.491, 16.076], [10.103, 9.704, 23.457], [1.355, 8.41, 23.087], [4.854, 9.662, 21.506], [1.355, 1.692, 21.7], [8.432, 9.335, 19.514], [1.438, 4.332, 19.274], [4.855, 4.413, 21.505], [6.605, 2.01, 23.517], [6.604, 9.701, 23.462], [4.854, 8.408, 23.089], [3.186, 5.588, 19.847], [8.354, 1.691, 21.699], [3.104, 0.575, 21.991], [3.217, 6.753, 18.01], [1.354, 6.94, 21.698], [4.868, 9.381, 19.356], [10.103, 5.826, 21.991], [4.855, 3.159, 23.089], [8.173, 10.392, 17.814], [10.081, 8.289, 19.278], [4.045, 3.197, 15.134], [1.283, 8.004, 14.855], [5.817, 3.686, 12.992], [5.322, 7.99, 15.247], [1.35, 10.358, 15.148], [5.882, 4.126, 15.886], [2.053, 7.674, 15.972], [9.48, 8.379, 14.676], [0.015, 7.556, 14.396], [3.898, 1.91, 15.426], [1.695, 8.072, 17.238], [1.428, 0.128, 17.88], [1.837, 3.19, 14.364], [6.072, 0.779, 15.382], [10.062, 5.038, 19.734], [3.098, 3.044, 19.588]]}, "structure_after_r2SCAN": {"cell_angstrom": [10.5, 10.5, 29.0], "elements": "O O Si O O O O O O Si Si Si Si O O Si O Si O O O Si Si O O Si O O Si O O O O Si O Si Si O O Si O O O O O O O O Si O O O Si O O O O Si Si Si Si O Si Si O O O O O Si O O Hf O O Hf O Hf Hf O O O Hf Hf O O Hf O Hf O Hf O O O Hf O Hf O O O O O Hf O O O O O O O O O O O O O O O O Hf O O Hf Hf O O O Hf O O Hf Hf O O O Hf O O Hf Hf O Hf Hf Hf O O O O O Ca Ca Ca B O B B O O Ca B O O", "tags": "110010010100100011101110111010101001111001101001011001010110000100111010212121212121211122222212111112212222111211112111111211222211222212212122111111111111111111", "positions_angstrom": [[1.455, 4.364, 12.106], [4.314, 8.418, 10.087], [0.344, 5.976, 6.409], [9.718, 9.804, 5.598], [3.994, 5.464, 12.172], [4.152, 6.838, 8.096], [7.251, 0.693, 5.482], [9.256, 4.767, 11.563], [0.529, 8.757, 7.717], [5.496, 5.178, 12.789], [0.458, 9.596, 9.089], [3.5, 6.407, 6.669], [2.631, 5.147, 11.324], [6.832, 5.11, 6.959], [0.654, 3.058, 8.141], [5.507, 4.121, 6.828], [6.818, 10.352, 9.986], [9.227, 8.699, 11.371], [7.895, 5.508, 9.376], [6.113, 8.684, 8.102], [3.042, 2.1, 8.677], [4.081, 3.157, 9.383], [8.096, 5.739, 10.973], [4.323, 5.068, 6.212], [0.189, 8.47, 12.154], [1.604, 8.063, 11.382], [3.442, 0.207, 11.128], [5.189, 3.599, 8.336], [1.45, 1.976, 9.055], [5.562, 2.706, 5.956], [6.66, 5.616, 11.732], [8.28, 10.356, 7.685], [5.53, 9.245, 12.1], [6.818, 10.139, 8.369], [4.544, 0.043, 5.566], [2.408, 1.303, 11.839], [5.15, 2.332, 12.044], [5.547, 5.758, 14.279], [9.594, 9.34, 9.932], [5.759, 1.071, 6.119], [3.595, 9.379, 7.716], [1.869, 6.55, 10.93], [5.14, 2.58, 10.464], [9.48, 6.137, 7.339], [3.562, 2.33, 12.37], [8.721, 3.647, 7.69], [3.735, 7.748, 5.707], [1.609, 9.001, 10.063], [0.486, 8.895, 6.082], [1.48, 1.987, 10.673], [8.536, 7.284, 11.157], [1.92, 6.02, 6.887], [4.563, 8.34, 8.52], [10.209, 3.39, 13.77], [1.916, 9.595, 5.638], [3.14, 4.345, 10.001], [0.292, 7.362, 5.513], [4.056, 9.259, 11.425], [6.73, 10.252, 11.604], [8.717, 0.44, 6.214], [3.476, 9.358, 6.088], [0.119, 4.393, 5.931], [10.071, 3.192, 6.925], [10.416, 4.533, 12.723], [9.642, 1.796, 6.212], [0.574, 0.648, 8.713], [4.382, -0.718, 17.47], [1.544, 0.79, 13.04], [6.248, 1.145, 12.291], [8.234, 5.179, 7.826], [8.185, 9.714, 12.131], [5.866, 0.78, 7.715], [6.143, 4.783, 21.541], [6.122, 2.104, 19.239], [4.394, 5.897, 21.25], [6.145, 5.847, 17.707], [6.142, 3.41, 23.014], [4.368, 3.164, 18.947], [0.896, 2.12, 22.642], [6.11, -0.706, 19.426], [2.645, 3.411, 23.012], [4.309, 0.079, 14.625], [7.895, 7.37, 22.637], [2.625, 0.541, 17.838], [0.897, 8.625, 21.055], [4.521, 7.054, 17.212], [7.787, 3.342, 18.851], [4.382, 1.736, 17.511], [2.643, 4.783, 21.539], [2.644, 8.66, 23.013], [9.644, -0.463, 21.537], [9.644, 3.413, 23.014], [2.644, 0.97, 23.068], [6.144, 6.22, 23.066], [0.86, 8.256, 18.92], [0.896, 3.374, 21.058], [7.957, 8.632, 15.617], [2.678, -0.746, 19.425], [2.902, 8.48, 12.324], [8.168, 1.632, 17.878], [1.525, 4.238, 17.132], [7.892, 3.375, 21.059], [7.895, 2.119, 22.641], [9.619, -0.66, 19.346], [9.644, 0.971, 23.066], [2.643, 6.219, 23.064], [4.394, 0.648, 21.251], [9.644, 6.222, 23.065], [9.4, -0.446, 15.63], [7.234, 4.222, 17.123], [6.174, 7.236, 19.211], [7.893, 8.624, 21.053], [6.264, 0.939, 15.748], [7.519, 7.178, 16.937], [6.18, 9.199, 14.91], [2.685, 7.236, 19.05], [7.894, 5.899, 21.25], [4.494, 4.514, 17.338], [6.142, 4.628, 19.409], [6.144, 0.627, 17.87], [2.513, 6.436, 15.491], [0.55, 1.723, 17.704], [9.643, 0.269, 17.531], [6.144, -0.466, 21.541], [10.548, 5.976, 13.475], [2.334, 0.751, 15.746], [9.644, 8.663, 23.007], [0.895, 7.37, 22.638], [4.394, 8.621, 21.056], [0.896, 0.651, 21.25], [7.927, 8.281, 18.997], [1.007, 3.339, 18.835], [4.395, 3.372, 21.056], [6.145, 0.97, 23.067], [6.145, 8.661, 23.012], [4.395, 7.367, 22.64], [2.695, 4.596, 19.374], [7.894, 0.65, 21.25], [2.644, -0.466, 21.542], [2.805, 5.768, 17.599], [0.894, 5.9, 21.249], [4.412, 8.416, 18.93], [9.643, 4.785, 21.542], [4.395, 2.118, 22.639], [7.745, 9.63, 17.461], [9.61, 7.286, 19.055], [3.744, 2.435, 14.896], [0.513, 7.69, 14.989], [5.735, 3.548, 12.949], [4.426, 7.58, 14.921], [0.845, 9.938, 14.523], [5.669, 3.357, 15.462], [1.347, 7.011, 15.868], [8.808, 7.494, 14.194], [-0.433, 7.012, 14.177], [3.489, 1.154, 15.08], [1.034, 6.948, 17.182], [0.978, -0.853, 17.451], [1.462, 2.963, 15.067], [5.603, -0.038, 15.082], [9.644, 4.071, 19.284], [2.607, 2.05, 19.207]]}, "run_times": ["melt and quench of 2 cells with the learned potential PET-MAD, 64 runs (162 atoms): 2,116 to 6,489 s each on 4 vCPUs (AMD EPYC, Intel Xeon).", "r²SCAN relaxation, 128 runs (162 atoms): 113 to 1,052 s each on 16 vCPUs (AMD EPYC, Intel Xeon).", "HSE06 single point, 4 runs (162 atoms): 430 to 796 s each on 16 vCPUs (AMD EPYC, Intel Xeon)."]}